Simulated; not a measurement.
{"formula": "CoInF6", "space_group": "P-1", "property": "infrared spectrum", "method": {"name": "r²SCAN+U (U = 2.3 eV on Co), from the harmonic vibrations at Γ and the Born charges, with those charges from Berry phases, and with the electronic permittivity in HSE06", "program": "dft", "known_error": "In our tests of r²SCAN on 200 measured infrared and Raman lines of 41 crystals, half of the frequencies were within 1.6% and nine in ten within 7%, soft ones worst, but no intensity was compared with a measurement; none of those tests was on a magnet."}, "notes": ["In our tests HSE06's electronic permittivity was 5% below the measured one in MnO, and 7 to 25% below PBEsol+U's in four oxides.", "By symmetry, the optical modes are 9Ag, seen in Raman spectra alone; and 12Au, seen in infrared spectra alone.", "Only a few kinds of bond are examined in naming a mode's motion, so it may also stretch others.", "The lines are at their harmonic, transverse frequencies. Stability away from Γ wasn't calculated. Intensities are areas, averaged over directions and for a mole of the formula as it's written. A relative one has the largest as 100, and is null where symmetry forbids the line. Only the main shares of the kinetic energy are given.", "The remaining notes are on the crystal's structure and ground state.", "In our tests on five chlorides and bromides, the gap in r²SCAN with a U was up to 1.5 eV too narrow. We have tested no fluoride, whose gap may be several eV too narrow.", "r²SCAN+U can choose the wrong magnetic order, or give one to a crystal that really has none.", "With a U, an order of the d orbitals can distort a crystal far more than it really does."], "caution": "Some of these results are doubtful; see the notes after them.", "values": {"infrared_active_lines": 12, "strongest_line_cm-1": 516, "its_intensity_km_per_mol": 598, "total_intensity_km_per_mol": 2585, "highest_polar_longitudinal_frequency_cm-1": 644, "lines": [{"frequency_cm-1": 107, "symmetry": "Ag", "relative_intensity": null, "raman_active": true, "kinetic_energy": "F 100%"}, {"frequency_cm-1": 129, "symmetry": "Ag", "relative_intensity": null, "raman_active": true, "kinetic_energy": "F 100%"}, {"frequency_cm-1": 137, "symmetry": "Au", "relative_intensity": 19, "raman_active": false, "kinetic_energy": "F 79%, In 18%"}, {"frequency_cm-1": 141, "symmetry": "Au", "relative_intensity": 12, "raman_active": false, "kinetic_energy": "F 86%"}, {"frequency_cm-1": 159, "symmetry": "Au", "relative_intensity": 18, "raman_active": false, "kinetic_energy": "F 68%, In 31%"}, {"frequency_cm-1": 182, "symmetry": "Ag", "relative_intensity": null, "raman_active": true, "kinetic_energy": "F 100%"}, {"frequency_cm-1": 191, "symmetry": "Au", "relative_intensity": 11, "raman_active": false, "kinetic_energy": "F 49%, In 27%, Co 24%"}, {"frequency_cm-1": 196, "symmetry": "Au", "relative_intensity": 9, "raman_active": false, "kinetic_energy": "F 50%, In 25%, Co 25%"}, {"frequency_cm-1": 229, "symmetry": "Au", "relative_intensity": 16, "raman_active": false, "kinetic_energy": "F 76%, Co 23%"}, {"frequency_cm-1": 234, "symmetry": "Ag", "relative_intensity": null, "raman_active": true, "kinetic_energy": "F 100%"}, {"frequency_cm-1": 263, "symmetry": "Ag", "relative_intensity": null, "raman_active": true, "kinetic_energy": "F 100%"}, {"frequency_cm-1": 288, "symmetry": "Ag", "relative_intensity": null, "raman_active": true, "kinetic_energy": "F 100%"}, {"frequency_cm-1": 301, "symmetry": "Ag", "relative_intensity": null, "raman_active": true, "kinetic_energy": "F 100%"}, {"frequency_cm-1": 341, "symmetry": "Au", "relative_intensity": 25, "raman_active": false, "kinetic_energy": "Co 42%, F 38%, In 20%"}, {"frequency_cm-1": 351, "symmetry": "Au", "relative_intensity": 28, "raman_active": false, "kinetic_energy": "Co 44%, F 40%, In 16%"}, {"frequency_cm-1": 360, "symmetry": "Au", "relative_intensity": 4, "raman_active": false, "kinetic_energy": "Co 40%, F 39%, In 20%"}, {"frequency_cm-1": 425, "symmetry": "Ag", "relative_intensity": null, "raman_active": true, "kinetic_energy": "F 100%", "motion": "stretches Co–F"}, {"frequency_cm-1": 502, "symmetry": "Au", "relative_intensity": 91, "raman_active": false, "kinetic_energy": "F 87%", "motion": "stretches Co–F"}, {"frequency_cm-1": 508, "symmetry": "Au", "relative_intensity": 100, "raman_active": false, "kinetic_energy": "F 86%", "motion": "stretches Co–F"}, {"frequency_cm-1": 516, "symmetry": "Au", "relative_intensity": 100, "raman_active": false, "kinetic_energy": "F 83%", "motion": "stretches Co–F"}, {"frequency_cm-1": 609, "symmetry": "Ag", "relative_intensity": null, "raman_active": true, "kinetic_energy": "F 100%", "motion": "stretches Co–F"}]}, "structure": {"cell": {"a": 5.057, "b": 5.074, "c": 5.489, "alpha": 63.19, "beta": 62.9, "gamma": 60.79}, "sites": [["Co", "1a", 0, 0, 0], ["In", "1h", 0.5, 0.5, 0.5], ["F", "2i", 0.1019, 0.3712, 0.763], ["F", "2i", 0.2325, 0.8929, 0.2428], ["F", "2i", 0.3776, 0.7639, 0.7572]], "relaxed_in": "r²SCAN+U (U = 2.3 eV on Co)", "starting_structure": "a calculated one, made by putting other elements into a structure from the Materials Project or the Crystallography Open Database and relaxing it with the learned potential PET-OMat"}, "ground_state": {"method": "r²SCAN+U", "program": "dft", "energy_above_hull_meV_per_atom": 9, "magnetic_order": "antiferromagnetic"}, "notes_on_the_results": {"notes": ["The second strongest line, at 508 cm⁻¹, is 100% as strong as the strongest, so a small error could make them change places.", "The Born charges, as means over directions and each element's atoms, are 3.41 for Co, 3.58 for In and −1.17 for F. A line's dipole needn't follow from the mean Born charges, since their principal values run from −2.17 to −0.64 for F.", "The remaining notes are on the crystal's structure and ground state.", "The crystal's relaxation began in space group R-3 with 8 atoms in the primitive cell, and didn't keep that symmetry."]}, "run_times": {"this_property": ["r²SCAN+U finite-difference Γ-point phonons with their ground state (16 atoms, 72 k-points, spin-polarised): 5.9 min on 16 vCPUs (AMD EPYC).", "r²SCAN+U single point with Berry-phase polarisation, 25 runs (16 atoms, 144 k-points, spin-polarised): 12 to 54 s each on 16 vCPUs, summing to 15 min.", "HSE06 single point (16 atoms, 24 k-points, spin-polarised): 8.0 min on 16 vCPUs (AMD EPYC).", "HSE06 DFPT permittivity and Born charges with their ground state (16 atoms, 24 k-points, further k-points of its own for the field's response, spin-polarised): 4.1 min on 32 vCPUs (AMD EPYC).", "Together these used 10 vCPU-hours."]}}